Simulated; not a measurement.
{"formula": "Ag2BiAsSe4", "space_group": "Imma", "property": "phonon spectrum", "method": {"name": "harmonic phonons by finite displacements in r²SCAN", "program": "Our DFT code for the forces and phonopy 4.13 for the interpolation, with our own scripts for the force constants and sums", "known_error": "In our tests of r²SCAN, 11 of 136 crystals with a measured structure had an imaginary mode, and in 7 crystals whose lowest mode was at 20i to 73i cm⁻¹, VASP's lay within 9 cm⁻¹ of it."}, "notes": ["The force constants are from frozen waves at 5 distinct wavevectors, on a superlattice that is at least 15 Å across.", "The electrons are smeared by 0.15 eV, which weakens any anomaly that comes from the Fermi surface.", "The zone's boundary is listed only where a wave doubles the cell.", "In a metal an imaginary mode can depend on the functional: in our test on a compound without moments, one of about 70i cm⁻¹ in r²SCAN was a real 75 in PBEsol.", "The k-points can move a metal's low modes far: in our tests a denser mesh raised one by half in one metal, and made a large imaginary one real in another.", "The dispersion's lines are in the reciprocal axes of the conventional cell, and run from Γ up to the wave that doubles the primitive cell. A point with * is interpolated, which is least sure for the lowest branches, and can make a real mode imaginary.", "A negative frequency is an imaginary one.", "Wavevectors q are in the reciprocal axes of the conventional cell.", "The vibrations are calculated without spin–orbit coupling, which can shift them with such heavy atoms.", "The remaining notes are on the crystal's structure and ground state.", "r²SCAN puts Cu's and Ag's filled d levels too high, so such a compound's gap is typically 0.6 to 1.1 eV too narrow, and can close."], "caution": "Some of these results are doubtful; see the notes after them.", "values": {"has_imaginary_modes": true, "most_imaginary_frequency_cm-1": -118, "most_imaginary_at": "q = (0, 1/2, 1/2)", "highest_frequency_cm-1": 186, "optical_frequencies_at_gamma_cm-1": [-85, -52, -43, -32, 31, 38, 38, 42, 45, 48, 48, 50, 56, 59, 60, 67, 71, 71, 74, 76, 79, 86, 88, 95, 98, 99, 105, 108, 117, 122, 126, 132, 132, 133, 138, 138, 138, 140, 142, 159, 160, 171, 171, 172, 173], "frequencies_at_zone_boundary_cm-1": {"q = (0, 1/2, 1/2)": [-118, -107, -94, -65, 39, 45, 46, 47, 51, 52, 53, 54, 57, 57, 57, 59, 62, 64, 69, 69, 72, 73, 76, 81, 84, 85, 94, 98, 104, 105, 105, 108, 112, 113, 115, 130, 133, 133, 135, 145, 151, 152, 154, 161, 162, 166, 171, 186], "q = (1/2, 0, 1/2)": [-99, -94, -92, -82, 42, 43, 48, 48, 50, 51, 53, 55, 56, 61, 61, 64, 64, 67, 68, 68, 70, 70, 81, 83, 87, 97, 97, 99, 101, 104, 106, 107, 114, 119, 120, 122, 127, 130, 135, 142, 151, 153, 155, 158, 160, 169, 170, 183], "q = (0, 0, 1)": [-93, -65, 27, 31, 32, 37, 38, 40, 43, 44, 46, 47, 52, 54, 59, 60, 60, 69, 70, 71, 84, 86, 92, 92, 95, 97, 101, 103, 104, 104, 109, 113, 113, 122, 129, 131, 134, 134, 138, 141, 141, 143, 144, 153, 157, 163, 168, 170], "q = (1/2, 1/2, 0)": [-43, -43, -30, -30, 30, 30, 34, 34, 38, 38, 46, 46, 52, 52, 55, 55, 61, 61, 77, 77, 80, 80, 91, 91, 94, 94, 98, 98, 110, 110, 116, 116, 121, 121, 127, 127, 135, 135, 138, 138, 140, 140, 153, 153, 155, 155, 168, 168]}, "dispersion_cm-1": {"(ζ, 0, 0)": {"ζ = 0": [-85, -52, -43, -32, 0, 0, 0, 31, 38, 38, 42, 45, 48, 48, 50, 56, 59, 60, 67, 71, 71, 74, 76, 79, 86, 88, 95, 98, 99, 105, 108, 117, 122, 126, 132, 132, 133, 138, 138, 138, 140, 142, 159, 160, 171, 171, 172, 173], "ζ = 1/2*": [-88, -79, -23, -22, 12, 33, 39, 41, 44, 48, 49, 52, 56, 56, 57, 59, 66, 67, 69, 71, 72, 73, 75, 77, 83, 93, 95, 100, 110, 110, 110, 113, 118, 122, 123, 131, 131, 134, 136, 139, 145, 155, 158, 160, 163, 165, 170, 182], "ζ = 1": [-93, -65, 27, 31, 32, 37, 38, 40, 43, 44, 46, 47, 52, 54, 59, 60, 60, 69, 70, 71, 84, 86, 92, 92, 95, 97, 101, 103, 104, 104, 109, 113, 113, 122, 129, 131, 134, 134, 138, 141, 141, 143, 144, 153, 157, 163, 168, 170]}, "(0, ζ, 0)": {"ζ = 0": [-85, -52, -43, -32, 0, 0, 0, 31, 38, 38, 42, 45, 48, 48, 50, 56, 59, 60, 67, 71, 71, 74, 76, 79, 86, 88, 95, 98, 99, 105, 108, 117, 122, 126, 132, 132, 133, 138, 138, 138, 140, 142, 159, 160, 171, 171, 172, 173], "ζ = 1/2*": [-114, -67, -58, -35, -32, 34, 41, 43, 46, 50, 50, 52, 53, 54, 56, 56, 62, 63, 67, 69, 72, 72, 79, 85, 85, 86, 94, 102, 103, 105, 116, 117, 120, 125, 126, 130, 130, 131, 136, 137, 149, 153, 154, 159, 165, 171, 178, 180], "ζ = 1": [-93, -65, 27, 31, 32, 37, 38, 40, 43, 44, 46, 47, 52, 54, 59, 60, 60, 69, 70, 71, 84, 86, 92, 92, 95, 97, 101, 103, 104, 104, 109, 113, 113, 122, 129, 131, 134, 134, 138, 141, 141, 143, 144, 153, 157, 163, 168, 170]}, "(0, 0, ζ)": {"ζ = 0": [-85, -52, -43, -32, 0, 0, 0, 31, 38, 38, 42, 45, 48, 48, 50, 56, 59, 60, 67, 71, 71, 74, 76, 79, 86, 88, 95, 98, 99, 105, 108, 117, 122, 126, 132, 132, 133, 138, 138, 138, 140, 142, 159, 160, 171, 171, 172, 173], "ζ = 1/2*": [-93, -64, -64, -61, 9, 16, 35, 38, 41, 42, 49, 51, 54, 55, 56, 60, 60, 61, 66, 68, 69, 72, 74, 81, 85, 86, 91, 102, 102, 105, 106, 111, 114, 115, 124, 127, 129, 133, 135, 137, 144, 144, 150, 154, 163, 173, 175, 177], "ζ = 2/3*": [-94, -66, -53, -44, 19, 25, 34, 38, 43, 43, 47, 53, 54, 54, 54, 55, 61, 67, 69, 70, 71, 78, 79, 87, 87, 92, 93, 102, 103, 107, 109, 113, 114, 121, 124, 126, 130, 133, 136, 138, 139, 143, 148, 149, 161, 172, 172, 175], "ζ = 1": [-93, -65, 27, 31, 32, 37, 38, 40, 43, 44, 46, 47, 52, 54, 59, 60, 60, 69, 70, 71, 84, 86, 92, 92, 95, 97, 101, 103, 104, 104, 109, 113, 113, 122, 129, 131, 134, 134, 138, 141, 141, 143, 144, 153, 157, 163, 168, 170]}}, "density_of_states": {"bin_width_cm-1": 10, "percent_of_modes": [0, 1, 2, 4, 8, 11, 6, 7, 5, 6, 7, 6, 5, 6, 5, 5, 4, 3, 1], "percent_imaginary": 8.4}, "mean_frequency_cm-1": null, "zero_point_energy_meV_per_atom": null, "vibrational_entropy_J_per_K_mol_atoms": null, "isochoric_heat_capacity_J_per_K_mol_atoms": null}, "structure": {"cell": {"a": 7.974, "b": 8.182, "c": 11.399}, "sites": [["Ag", "4a", 0, 0, 0], ["Ag", "4c", 0.25, 0.25, 0.25], ["Bi", "4b", 0, 0, 0.5], ["As", "4d", 0.25, 0.25, 0.75], ["Se", "8h", 0, 0.0131, 0.7555], ["Se", "8i", 0.2393, 0.25, 0.9942]], "relaxed_in": "r²SCAN", "starting_structure": "a calculated one from the Alexandria database"}, "ground_state": {"method": "r²SCAN", "program": "our DFT code", "energy_above_hull_meV_per_atom": 60, "magnetic_order": "none"}, "notes_on_the_results": {"notes": ["The imaginary modes weren't calculated again with more k-points, although too few can make one where the bands are steep.", "There are imaginary modes at 5 of the 5 wavevectors that were calculated. The lowest calculated mode is 118i cm⁻¹ at q = (0, 1/2, 1/2). It has 60% of its kinetic energy on Se and 40% on As, and moves the atoms mostly along a. So the crystal, as calculated, would distort at 0 K, unless zero-point motion prevents it. Heat can make such a structure stable, which harmonic phonons can't show.", "The sums over the modes don't count as values, since they need every mode to be real. With every imaginary mode, which is 8.4% of all, taken as a real one of the same size, the sums over the zone give a mean frequency of 94 cm⁻¹, a zero-point energy of 17.4 meV per atom, and at 298 K an entropy of 48.0 and a heat capacity of 24.4 J/(K·mol of atoms).", "It's calculated as a metal, without LO–TO splitting, so if the real crystal has a gap, the top of each band of modes may be too low."]}, "run_times": {"this_property": ["Our DFT code, r²SCAN single point (16 atoms, 128 k-points): 53 s on 4 vCPUs (Intel Xeon).", "Our DFT code, r²SCAN single point, 73 runs: from 19 s (16 atoms, 128 k-points) to 6.0 min (32 atoms, 64 k-points) on 16 vCPUs, summing to 2.0 h.", "phonopy, phonon spectrum and thermal properties from given force constants (16 atoms): 3 s on 4 vCPUs (AMD EPYC).", "phonopy, phonon density of states from given force constants (16 atoms): 2 s on 4 vCPUs (AMD EPYC).", "phonopy, phonon dispersion from given force constants (16 atoms): 2 s on 4 vCPUs (AMD EPYC).", "Together these used 32 vCPU-hours."]}}